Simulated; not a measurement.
{"formula": "Ac2HgO4", "space_group": "C2/m", "property": "electric field gradients and quadrupole couplings", "method": {"name": "r²SCAN", "program": "dft", "known_error": "These runs use's own PAW data, which differ from the ground state's."}, "notes": ["The gradients are for atoms at rest. Vzz is the tensor's principal value of largest size. A coupling is the size of eQVzz/h, for the isotope's tabulated quadrupole moment Q (Stone, IAEA, INDC(NDS)-0833, 2021). A site's number counts its element's sites in the structure's order.", "Spin–orbit coupling is left out, which can move the gradients at and beside Hg. In our tests it moved some heavy elements' by next to nothing, and Bi's in Bi₂Se₃ by over half.", "The remaining notes are on the crystal's structure and ground state.", "The gap in r²SCAN is typically 20 to 30% too narrow, by our tests."], "structure": {"cell": {"a": 14.458, "b": 4.087, "c": 10.606, "beta": 119.13}, "sites": [["Hg", "4i", 0.118, 0, 0.1628], ["Ac", "4i", 0.1592, 0, 0.798], ["Ac", "4i", 0.3805, 0, 0.5468], ["O", "4i", 0.0384, 0, 0.2707], ["O", "4i", 0.2044, 0, 0.0646], ["O", "4i", 0.2228, 0, 0.606], ["O", "4i", 0.4203, 0, 0.3446]], "relaxed_in": "r²SCAN", "starting_structure": "a calculated one from the Alexandria database"}, "values": {"sites": {"Hg": {"Vzz_1e21_V_per_m2": -72.2, "asymmetry": 0.07, "Vzz_axis": "towards a neighbouring O", "isotope": "201Hg", "quadrupole_coupling_size_MHz": 676, "highest_NQR_line_MHz": 338}, "Ac1": {"Vzz_1e21_V_per_m2": 22.9, "asymmetry": 0.26}, "Ac2": {"Vzz_1e21_V_per_m2": -14.8, "asymmetry": 0.13}, "O1": {"Vzz_1e21_V_per_m2": 13.1, "asymmetry": 0.02, "isotope": "17O", "quadrupole_coupling_size_MHz": 8.13, "highest_NQR_line_MHz": 2.44}, "O2": {"Vzz_1e21_V_per_m2": 13.1, "asymmetry": 0.13, "isotope": "17O", "quadrupole_coupling_size_MHz": 8.1, "highest_NQR_line_MHz": 2.42}, "O3": {"Vzz_1e21_V_per_m2": 1.86, "asymmetry": 0.55, "isotope": "17O", "quadrupole_coupling_size_MHz": 1.15, "highest_NQR_line_MHz": 0.328}, "O4": {"Vzz_1e21_V_per_m2": 0.6, "asymmetry": 0.47, "isotope": "17O", "quadrupole_coupling_size_MHz": 0.374, "highest_NQR_line_MHz": 0.108}}}, "ground_state": {"method": "r²SCAN", "program": "dft", "energy_above_hull_meV_per_atom": 0, "magnetic_order": "none"}, "notes_on_the_results": {"notes": ["We haven't compared a gradient at Hg, Ac1 and Ac2 with measurement, so the known error doesn't cover it."]}, "run_times": {"this_property": ["r²SCAN single point with electric field gradients (14 atoms, 144 k-points): 22 s on 4 vCPUs (Intel Xeon)."]}}